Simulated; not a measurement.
{"formula": "Mn3O4", "space_group": "I4_1/amd", "property": "relaxed structure and ground state", "method": {"name": "PBE", "program": "dft", "in_general": "The crystal is relaxed with density functional theory in a plane-wave PAW code, using PBE, a GGA functional, with spin. DFT starts from a learned potential's guess (PET-MAD or PET-OMat) where that lies near the starting structure, and from the starting structure too where the guess goes far. A few collinear magnetic orders are tried wherever a moment survives, and the relaxation keeps the starting symmetry unless such an order lowers it. All this is at 0 K, for perfectly ordered crystals, without zero-point energy, spin–orbit coupling, a Hubbard U or long-range dispersion forces."}, "values": {"volume_Å3_per_atom": 11.31, "density_g_per_cm3": 4.8, "formation_energy_eV_per_atom": -1.607, "band_gap_eV": 0.88, "least_direct_gap_eV": 0.9, "magnetic_order": "antiferromagnetic", "net_spin_moment_μB_per_formula_unit": 0.0, "largest_atomic_spin_moment_μB": 3.74}, "structure": {"origin_choice": 2, "cell": {"a": 5.754, "c": 9.57}, "sites": [["Mn", "4a", 0, 0.75, 0.125], ["Mn", "8d", 0, 0, 0.5], ["O", "16h", 0, 0.026, 0.2546]], "relaxed_in": "PBE", "starting_structure": "a measured one from the Crystallography Open Database", "before_relaxation": {"space_group": "I4_1/amd", "origin_choice": 2, "cell": {"a": 5.769, "c": 9.46}, "sites": [["Mn", "4a", 0, 0.75, 0.125], ["Mn", "8d", 0, 0, 0.5], ["O", "16h", 0, 0.0277, 0.2592]]}}, "measured": ["Measured at 295 K: a = 5.769 Å and c = 9.460 Å (Baron et al., American Mineralogist 83, 786, 1998; COD 9001963). The relaxed volume is 0.6% larger. In the measured cell, the relaxed fractional coordinates put every atom within 0.05 Å of its measured place."], "notes_on_the_results": {"notes": ["Relaxed Mn₃O₄: space group I4_1/amd, 14 atoms in the primitive cell, 11.31 Å³ per atom, 4.80 g/cm³", "Neighbours: Mn1 has 4 O at 2.01 Å [MnO₄ tetrahedron, angles 104 to 112°]. Mn2 has 6 O (4 at 1.93 and 2 at 2.35 Å) [MnO₆ octahedron, uneven bonds, angles 84 to 96°]. O has 4 Mn (2 at 1.93, 1 at 2.01 and 1 at 2.35 Å). The shortest Mn–Mn distance is 2.88 Å.", "Formation energy: −1.607 eV per atom, from α-Mn (space group I-43m, taken as ferrimagnetic, unlike the real metal) and O₂ molecules.", "Magnetism: antiferromagnetic, with no net moment. Spins are opposed in all of the Mn2–Mn2 pairs at 2.88 Å and in half at 3.14 Å. The spins form (110) layers 1.0 Å apart, two up and two down. The moments within atomic spheres, whose radii are about 0.4 of each atom's shortest bond and so grow with it, are Mn1 ±3.74, Mn2 ±3.07, O ±0.04 μB.", "This is the lowest state found from 15 collinear starts. On the structure relaxed from parallel spins, rougher runs with fewer k-points give the states these energies in meV per Mn, by the share of pairs that are opposed: this order (all of Mn2–Mn2 at 2.91 Å, half of Mn1–Mn2 at 3.47 Å and all of Mn1–Mn1 at 3.78 Å), −136; half of Mn2–Mn2 at 2.91 Å, 3/4 of Mn1–Mn2 at 3.47 Å and none of Mn1–Mn1 at 3.78 Å, −132; all of Mn2–Mn2 at 2.91 Å, half of Mn1–Mn2 at 3.47 Å and half of Mn1–Mn1 at 3.78 Å, −131; parallel, 0. With each relaxed and with the full k-points, this state lies 149 meV per Mn below parallel spins. The list leaves out further states, from −126 up. In the list, the state at 0 is a metal.", "This order strains the crystal by up to 0.6% and shifts atoms by up to 0.04 Å, which is averaged out in the structure above. Before that averaging, Mn2 has 6 O (4 at 1.91 to 1.95 and 2 at 2.34 to 2.37 Å).", "Band gap (PBE): 0.88 eV, indirect, from a point near k = (0.31, 0.31, 0) to a point near k = (0.5, 0.5, 0.33). The least direct gap is 0.90 eV, at a point near k = (0.5, 0.5, 0.33). Here k is in the reciprocal axes of the conventional cell."]}, "run_times": {"this_calculation": ["PBE single point, 16 runs (spin-polarised): from 5 s (14 atoms, 75 k-points) to 89 s (14 atoms, 600 k-points) on 4 vCPUs, summing to 8.6 min.", "PBE single point, 6 runs (spin-polarised): from 7 s (14 atoms, 245 k-points) to 60 s (28 atoms, 64 k-points, light settings) on 16 vCPUs, summing to 3.1 min.", "PBE relaxation, 4 runs (14 atoms, spin-polarised): from 26 s (5×5×5 k-mesh, 6 steps) to 2.7 min (5×5×5 k-mesh, 9 steps) on 16 vCPUs, summing to 4.4 min.", "PBE single point with band energies, 2 runs (14 atoms, 245 k-points, spin-polarised): 37 s (bands at 20 k-points) and 1.8 min (bands at 245 k-points) on 16 vCPUs (Intel Xeon).", "Together these used 3.3 vCPU-hours."]}}